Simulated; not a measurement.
{"formula": "LuScO3", "space_group": "P6_3cm", "property": "orbital make-up of the electronic states", "method": {"name": "r²SCAN, with Löwdin's projections of the states", "program": "our DFT code", "known_error": "In our tests on 61 crystals, our DFT code and VASP agreed within 0.05 eV on a centre and 1 point on a share nine times in ten, but another choice of orbitals often changes a share by 10 to 60% of itself, and typically moves a centre by 0.1 eV, or by 0.3 for an early metal's d and 0.7 for a metal's p."}, "notes": ["Our DFT code projects the states on free atoms' orbitals, made orthogonal by Löwdin's method, and our own script averages over energy, so counts and shares are approximate.", "A shell's centre is the mean energy of the middle 80% of its filled states, over all its element's atoms, and its marks are the means around their 10% and 90% points. Its count includes its share of the bonds, so a formally empty shell has one too.", "What a shell has below the lowest energy that is counted, as in the 2s bands of N, O and F, is left out, so its count can be short.", "Energies are from the valence-band top, and states are counted down to −12 eV. A shell may have gaps between its marks, so its centre is a mean and needn't be a level. Weight in a distant band can pull a mark far out, and the centre too.", "The shares of the highest filled and the lowest empty state are means over any states that are degenerate with them. Those within 0.3 eV can differ, since a flatter band nearby can outweigh that state.", "The rest of the states lies in shells that aren't named, such as most elements' outer s, or in no orbital, as between the atoms. Most metals' empty p shells aren't projected on, so their neighbours' counts and shares take in part of that weight.", "The d shells of Lu and Sc are wide enough to take in part of the neighbours' states, so their weight in the filled states can be too high.", "r²SCAN puts Lu's filled 4f levels too high, so their centre is too shallow, and their share of the highest filled states can be too high.", "These states are calculated without spin–orbit coupling, which would split Lu 4f.", "The remaining notes are on the crystal's structure and ground state.", "The gap in r²SCAN is typically 20 to 30% too narrow, by our tests."], "values": {"filled_shells": {"Lu 5d": {"electrons_per_atom": 1.2, "centre_eV": -2.56, "lower_mark_eV": -3.8, "upper_mark_eV": -1.0}, "Lu 4f": {"electrons_per_atom": 14.0, "centre_eV": -1.61, "lower_mark_eV": -2.1, "upper_mark_eV": -1.0}, "Sc 3d": {"electrons_per_atom": 1.2, "centre_eV": -2.98, "lower_mark_eV": -3.8, "upper_mark_eV": -1.2}, "O 2p": {"electrons_per_atom": 5.0, "centre_eV": -2.2, "lower_mark_eV": -3.6, "upper_mark_eV": -0.5}}, "shares_within_0.3_eV_of_the_valence_band_top_percent": {"O 2p": 77, "Lu 4f": 19, "Sc 3d": 1, "Lu 5d": 1, "the rest": 2}, "shares_within_0.3_eV_of_the_conduction_band_bottom_percent": {"Sc 3d": 90, "O 2p": 4, "Lu 5d": 2, "the rest": 4}, "shares_of_the_highest_filled_state_percent": {"O 2p": 82, "Lu 4f": 15, "Lu 5d": 1, "the rest": 2}, "shares_of_the_lowest_empty_state_percent": {"Sc 3d": 92, "O 2p": 3, "Lu 5d": 3, "the rest": 3}}, "structure": {"cell": {"a": 6.082, "c": 12.086}, "sites": [["Lu", "2a", 0, 0, 0], ["Lu", "4b", "1/3", "2/3", 0.0393], ["Sc", "6c", 0.3336, 0, 0.2729], ["O", "2a", 0, 0, 0.3013], ["O", "4b", "1/3", "2/3", 0.2504], ["O", "6c", 0.3055, 0, 0.1037], ["O", "6c", 0.3623, 0, 0.4405]], "relaxed_in": "r²SCAN", "starting_structure": "a calculated one from the Materials Project"}, "ground_state": {"method": "r²SCAN", "program": "our DFT code", "energy_above_hull_meV_per_atom": 45, "magnetic_order": "none"}, "run_times": {"this_property": ["Our DFT code, r²SCAN single point with density of states (30 atoms, 75 k-points, 605-point k-mesh for the density of states): 59 s on 16 vCPUs (AMD EPYC)."]}}